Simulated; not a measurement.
{"formula": "NiAlCrO4", "space_group": "P4_122", "property": "dielectric response", "method": {"name": "r²SCAN+U (U = 2.4 eV on Ni and 1 eV on Cr) finite displacements for the vibrations and the Born charges, by forces and Berry phases, and HSE06 perturbation theory for the electronic permittivity, at 0 K, in its magnetic order and averaged over that order's domains", "program": "dft", "known_error": "In our tests of this method on magnetic insulators in which HSE06 gave a value, most of them with a U, the electronic permittivity was typically 5% from the measured one (12 crystals, whose mean errors reached 10%), and the static one typically 7% (15, many measured at room temperature, whose mean errors reached 21%)."}, "notes": ["Perturbation theory here doesn't take r²SCAN with spin, so the electronic permittivity is HSE06's, on the same structure.", "The indices and the reflectance, at normal incidence, hold well below the gap and above the vibrations, and the polarisability is by Clausius and Mossotti's relation. A single permittivity is a mean over directions, and the single index and the reflectance follow from the mean electronic permittivity. The principal indices are listed lowest first, and the birefringence is their spread.", "Tensors have x along a and y in the plane of a and b, and a Born tensor is that of the atom at its site's listed position, with a row for each direction of the field. An element's sites are numbered in the structure's order.", "The listed frequencies are harmonic, at Γ and transverse, with each degenerate set given once. Stability away from Γ wasn't calculated.", "The static permittivity is for a cell that keeps its shape, so it leaves out any part from a piezoelectric strain.", "The remaining notes are on the crystal's structure and ground state.", "In our tests on oxides, the gap in r²SCAN with a U missed measured ones by 0.5 eV on average, and was about as often too wide as too narrow.", "r²SCAN+U can choose the wrong magnetic order, or give one to a crystal that really has none."], "caution": "The crystal's structure or ground state is in some doubt; see the notes after the results.", "values": {"static_permittivity": 8.47, "electronic_permittivity": 3.98, "ionic_permittivity": 4.49, "refractive_index": 1.99, "principal_refractive_indices": [1.993, 1.996, 1.996], "birefringence": 0.003, "reflectance_below_the_gap": 0.11, "electronic_polarisability_Å3_per_formula_unit": 8.1, "static_permittivity_tensor": [[8.48, 0, 0], [0, 8.48, 0], [0, 0, 8.47]], "electronic_permittivity_tensor": [[3.98, 0, 0], [0, 3.98, 0], [0, 0, 3.97]], "born_charges_e": [{"site": "Ni", "mean": 1.93, "tensor": [[2.13, 0, -0.2], [0, 1.7, 0], [-0.16, 0, 1.96]]}, {"site": "Al", "mean": 3.15, "tensor": [[3.15, -0.03, 0.17], [-0.03, 3.15, -0.17], [-0.08, 0.08, 3.13]]}, {"site": "Cr", "mean": 3.02, "tensor": [[3.12, 0, 0.35], [0, 2.97, 0], [0.38, 0, 2.96]]}, {"site": "O1", "mean": -2.02, "tensor": [[-2.32, -0.27, -0.26], [-0.26, -1.92, -0.02], [-0.22, 0.03, -1.82]]}, {"site": "O2", "mean": -2.03, "tensor": [[-1.79, 0.21, -0.01], [0.22, -2.08, -0.16], [-0.05, -0.19, -2.21]]}], "infrared_active_frequencies_cm-1": [168, 184, 224, 231, 241, 244, 257, 287, 304, 322, 333, 375, 379, 412, 417, 420, 429, 434, 453, 480, 482, 494, 507, 555, 568, 658, 666, 690, 694, 722, 757], "permittivity_that_each_adds": [0.01, 0.0, 0.09, 0.0, 0.0, 0.07, 0.02, 0.03, 0.01, 0.06, 0.08, 0.01, 0.13, 0.03, 0.21, 0.32, 0.12, 0.29, 0.9, 0.02, 0.18, 0.01, 0.33, 0.28, 0.12, 0.3, 0.72, 0.11, 0.0, 0.0, 0.05], "other_optical_frequencies_cm-1": [162, 164, 166, 199, 223, 270, 276, 304, 312, 368, 375, 398, 400, 412, 433, 444, 461, 468, 471, 508, 513, 559, 576, 583, 672, 672, 679, 706, 709, 753], "highest_polar_longitudinal_frequency_cm-1": 825}, "structure": {"cell": {"a": 5.78, "c": 8.155}, "sites": [["Ni", "4a", 0, 0.2463, 0], ["Al", "4c", 0.2511, 0.2511, 0.375], ["Cr", "4b", 0.5, 0.2475, 0], ["O", "8d", 0.0047, 0.2588, 0.7469], ["O", "8d", 0.258, 0.4971, 0.9945]], "relaxed_in": "r²SCAN+U (U = 2.4 eV on Ni and 1 eV on Cr)", "starting_structure": "a calculated one from the Open Quantum Materials Database"}, "ground_state": {"method": "r²SCAN+U", "program": "dft", "energy_above_hull_meV_per_atom": 0, "magnetic_order": "antiferromagnetic"}, "notes_on_the_results": {"notes": ["Of the 4.49 that the ions add to the mean permittivity, 0.90 comes from the vibration at 453 cm⁻¹ (kinetic energy 76% O) and 0.72 from that at 666 cm⁻¹ (75% O and 22% Al). The lowest vibration that adds 0.1 or more is at 379 cm⁻¹ (68% O and 22% Al), and adds 0.13. The polar vibrations' mean frequency, weighted by what each adds and taken over inverse squares, is 469 cm⁻¹. That leaves out those under 241 cm⁻¹, which together add only 0.10.", "The lowest optical vibration's kinetic energy is 66% Ni, 17% O and 11% Al, and the highest one's 71% O and 27% Al.", "For comparison, the crystal was relaxed again and calculated wholly in PBEsol, with a U of 2.8 eV on Cr and 6.2 eV on Ni. Its volume there is the same. Its gap on the k-mesh is then 3.20 eV. That gives a mean electronic permittivity of 4.54 and a static one of 9.10, with the lowest vibration at 157 cm⁻¹. That relaxation, and any run in PBEsol with phonons or Berry phases, count in this record's times, but not in its values.", "The remaining notes are on the crystal's structure and ground state.", "In rougher runs, whose k-points may differ, another magnetic order lies only 1.7 meV per Ni or Cr atom above the one that is given, and has a gap in r²SCAN+U that is about 0.3 eV narrower."]}, "run_times": {"this_property": ["r²SCAN+U finite-difference Γ-point phonons with their ground state (56 atoms, 3×3×3 k-mesh, spin-polarised): 23 min on 16 vCPUs (AMD EPYC).", "r²SCAN+U single point with Berry-phase polarisation, 43 runs (56 atoms, 3×3×3 k-mesh, spin-polarised): 17 to 81 s each on 16 vCPUs (AMD EPYC), summing to 44 min.", "HSE06 single point (56 atoms, 4 k-points, spin-polarised): 30 s on 16 vCPUs (AMD EPYC).", "HSE06 DFPT permittivity and Born charges with their ground state (56 atoms, 4 k-points, further k-points of its own for the field's response, spin-polarised): 4.2 min on 32 vCPUs (AMD EPYC).", "PBEsol+U single point, 2 runs (56 atoms, spin-polarised): 16 s (3×3×3 k-mesh) and 45 s (96 k-points) on 16 vCPUs (AMD EPYC).", "PBEsol+U relaxation (56 atoms, 3×3×3 k-mesh, spin-polarised, 4 steps): 20 s on 16 vCPUs (AMD EPYC).", "PBEsol+U single point with band energies, 2 runs (56 atoms, 96 k-points, spin-polarised): 65 s (bands at 32 k-points) and 87 s (bands at 18 k-points) on 16 vCPUs (AMD EPYC).", "PBEsol+U DFPT Γ-point phonons, permittivity and Born charges with their ground state (56 atoms, 3×3×3 k-mesh, further k-points of its own for the field's response, spin-polarised): 15 min on 16 vCPUs (AMD EPYC).", "Together these used 25 vCPU-hours."]}}